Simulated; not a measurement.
{"formula": "KLiPuS3", "space_group": "Cmcm", "property": "magnetic ordering temperature, exchange couplings and magnons", "method": {"name": "r²SCAN fit to collinear orders' energies, with a classical Monte Carlo", "program": "The DFT code and UppASD 6.0.2", "known_error": "Our tests had too few crystals with such spins to give its error."}, "notes": ["These values belong to the calculated collinear order, which may well not be the real one, and another order would have others.", "The couplings are from the energies of collinear orders, with the relaxed crystal held. 12 runs were made, in cells of up to 24 atoms. The k-meshes have 40 to 80 points.", "The Curie–Weiss temperature is much rougher than an ordering temperature, and can have the wrong sign where couplings compete.", "With the same couplings, quantum spins S would have mean-field and Curie–Weiss temperatures (S + 1)/S times as large as these classical ones.", "The remaining notes are on the crystal's structure and ground state.", "A partly filled 5f shell has several states in r²SCAN, and a calculation can end in one that is up to 0.1 eV per atom above the lowest, with another gap and another ranking of the magnetic orders.", "r²SCAN puts the filled 5f levels of plutonium too high and the empty ones too low, so the real gap may be much wider than r²SCAN's.", "r²SCAN can choose the wrong magnetic order, or give one to a crystal that really has none."], "caution": "Some of these results are doubtful; see the notes after them.", "structure": {"cell": {"a": 4.093, "b": 13.661, "c": 10.468}, "sites": [["K", "4c", 0, 0.2612, 0.25], ["Li", "4c", 0, 0.5372, 0.25], ["Pu", "4a", 0, 0, 0], ["S", "4c", 0, 0.944, 0.25], ["S", "8f", 0, 0.3778, 0.5525]], "relaxed_in": "r²SCAN", "starting_structure": "a calculated one from the Open Quantum Materials Database"}, "values": {"curie_temperature_K": null}, "ground_state": {"method": "r²SCAN", "program": "dft", "energy_above_hull_meV_per_atom": 1, "magnetic_order": "ferromagnetic", "kind_of_order_is_decided_in_this_method": false}, "notes_on_the_results": {"notes": ["The fit is too poor for any of the figures below to be given as a value. Such a misfit comes from couplings of more than two spins, from orbitals that are filled differently in different orders, or from longer couplings than could be fitted.", "They are fitted to E = −Σ J e·e over pairs of unit vectors, so a positive J favours parallel spins. There are 4 couplings, out to 7.1 Å, which take in those of longer bonds. Of the couplings, 2 are too small to tell from none, and taken as none. The model lacks a coupling between spins two steps apart along a row of neighbours, at 8.2 Å, which no order in a merely doubled cell can show. The fit misses the energies by 8.1 meV per spin, where those energies span 67 meV per spin. The spins are Pu 4.0 μB, by the orders' net moments. Spin–orbit coupling is left out, and the functional describes the f moments of Pu badly, so what follows may be far from the truth.", "The chief couplings in meV, each with the first atom's number of such neighbours: Pu–Pu +18.3 (2 at 5.23 Å), +6.0 (4 at 6.64 Å).", "All of one atom's couplings add up to: Pu +60.6 meV.", "In the model this order is stable against every small turn, so no spiral, canting or other order lies lower.", "In a classical Monte Carlo (UppASD) it orders at 111 K, against 235 K in mean field. In one direction its order has next to no stiffness, since its layers or chains are hardly coupled or since couplings cancel, and a lone layer or chain of such spins never quite orders. So the Monte Carlo's figure is only an estimate: the temperature at which the order spreads across the finite sample that was simulated, or across one of its layers. Whether and where the real crystal orders would depend on its anisotropy and on quantum fluctuations, which are left out. The Curie–Weiss temperature is +235 K for these classical spins.", "Magnons, by UppASD's linear spin-wave theory without anisotropy: their band is 61 meV wide, and some spins twist almost freely, at least in one direction, so no stiffness is given for the long waves.", "The remaining notes are on the crystal's structure and ground state.", "The ground state's moments on plutonium are the spins alone, without the orbital moments that spin–orbit coupling brings. The real moments on plutonium, and their order, may be quite different, or they may vanish.", "The magnetic order is undecided, since the lowest states are too close to rank with confidence."]}, "run_times": {"this_property": ["r²SCAN single point, 11 runs (spin-polarised): from 12 s (12 atoms, 80 k-points) to 6.2 min (24 atoms, 40 k-points) on 16 vCPUs, summing to 25 min.", "r²SCAN single point (12 atoms, 80 k-points, spin-polarised): 1.8 min on 4 vCPUs (Intel Xeon).", "UppASD, classical Heisenberg Monte Carlo temperature scan with the model's ground state and spin waves (2 spins and 6 couplings per cell, supercells of some thousands of spins): 24 s on 16 vCPUs (Intel Xeon).", "Together these used 6.9 vCPU-hours."]}}